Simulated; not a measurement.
{"material": "amorphous Ho₀.₉Ca₀.₁O₁.₄₅ on GaN", "family": "amorphous insulators on GaN and silicon carbide", "design": {"channel": "GaN", "host": "Ho", "guest": "Ca", "share": 0.1, "nitrogen": 0}, "what": "one periodic stack of amorphous Ho₀.₉Ca₀.₁O₁.₄₅ and GaN(0001), with two interfaces", "formula": "Ca4Ga120Ho38H18N120O70", "method": "Quenched from the melt with the learned potential PET-MAD, and partly relaxed in r²SCAN (our DFT code) with the channel's inner planes held. The barriers use this stack's line-up, HSE06 edges for the channel, and dielectric-dependent PBE0 edges for the vibrating glass. The channel is two mirrored halves, whose backs are capped with hydrogen and face each other across a gap.", "check_against_measurements": {"summary": "Barriers for holes were compared with 18 photoemission values from three groups, mostly of simple oxides on GaN. A change of insulator within one group's values was 0.63 eV off, against 1.03 eV for predicting no change, but among the metal oxides alone it was hardly better than predicting no change. Barriers for electrons failed the same check (1.6 eV off, no better than no change), and oxynitrides, the interface's own dipole and the other properties are unchecked.", "properties": {"barrier for holes": {"bar": "missed, with an error in a change of 0.63 eV, where 0.5 was allowed and predicting no change gives 1.03", "least_change_taken_as_resolved": "0.65 eV"}}, "failed": {"barrier for electrons": "an error in a change of 1.63 eV, against a bar of 0.50 and 1.60 for predicting no change"}}, "known_limit": "Against 12 measured cases on GaN and SiC, ten of this method's conduction edges were within about 0.8 eV, as often high as low. MgO's was about 3 eV too low, and that of an oxide of Al and Ti 1.5 eV too high. So a change in the barrier for electrons between insulators was no better than predicting none. Where our DFT code holds a lanthanide's 4f shell in the core, it uses pslibrary's PAW files with an added f projector. That projector was set by agreement with VASP, so a repeat in VASP isn't wholly independent.", "caveats": ["The learned potential treated Ho as Y. DFT has Ho with its 4f shell in the core, so the edges leave out any 4f levels.", "By our own rule, a cell is partly crystallised if its cations' strongest Bragg peak is over half a perfect crystal's. Glassy ones have 0.15 to 0.4 of it, and some lie between.", "The hybrid's gaps of these glasses can miss those of real films by about 2 eV either way. Silica's is 9.9 eV against a measured 8.9 (Afanas'ev and Stesmans, 2000), and MgO's barriers on GaN are 2.3 eV for holes and 0.1 for electrons, against a measured 1.2 and 2.8 (Supardan and colleagues, 2019)."], "quench_ps": 13.8, "partly_crystallised": false, "strongest_bragg_peak_of_the_cations": 0.305, "barriers_ev": {"electrons": 1.932, "holes": 0.372}, "r2scan_gap_at_one_k_point_ev": 1.664, "largest_force_left_ev_angstrom": 0.092, "structure_from_learned_potential": {"lattice_angstrom": [[9.567, 5.524, 0.0], [-9.567, 5.524, 0.0], [0.0, 0.0, 48.701]], "sites_fractional": [["Ga", 0.9963, 0.4962, 0.5765], ["Ga", 0.1659, 0.836, 0.5679], ["Ga", 0.9961, 0.9987, 0.5777], ["Ga", 0.1718, 0.3332, 0.5766], ["Ga", 0.3297, 0.6655, 0.5799], ["Ga", 0.3409, 0.1756, 0.5792], ["Ga", 0.5049, 0.5093, 0.5784], ["Ga", 0.6628, 0.8363, 0.5772], ["Ga", 0.4929, 0.9922, 0.5775], ["Ga", 0.6686, 0.3295, 0.5775], ["Ga", 0.8311, 0.6626, 0.579], ["Ga", 0.8318, 0.167, 0.568], ["N", 0.1644, 0.6659, 0.5635], ["N", 0.3329, 0.0059, 0.5627], ["N", 0.1675, 0.1629, 0.5642], ["N", 0.3344, 0.5036, 0.5638], ["N", 0.492, 0.8283, 0.5632], ["N", 0.5053, 0.3394, 0.5643], ["N", 0.6723, 0.6739, 0.5639], ["N", 0.8333, 0.9999, 0.5623], ["N", 0.6599, 0.1589, 0.5623], ["N", 0.8317, 0.4981, 0.5632], ["N", 0.9958, 0.8322, 0.5636], ["N", 0.0029, 0.3325, 0.5622], ["Ga", 0.1674, 0.6645, 0.5225], ["Ga", 0.3356, 0.0036, 0.5222], ["Ga", 0.1674, 0.166, 0.5238], ["Ga", 0.3346, 0.5014, 0.5237], ["Ga", 0.4985, 0.8321, 0.5235], ["Ga", 0.5007, 0.3348, 0.5239], ["Ga", 0.6672, 0.6671, 0.5237], ["Ga", 0.833, 0.9977, 0.522], ["Ga", 0.6637, 0.1659, 0.522], ["Ga", 0.8327, 0.4999, 0.5234], ["Ga", 0.9966, 0.8327, 0.5224], ["Ga", 0.0026, 0.3349, 0.5219], ["N", 0.0, 0.5, 0.5096], ["N", 0.1667, 0.8333, 0.5096], ["N", 0.0, 0.0, 0.5096], ["N", 0.1667, 0.3333, 0.5096], ["N", 0.3333, 0.6667, 0.5096], ["N", 0.3333, 0.1667, 0.5096], ["N", 0.5, 0.5, 0.5096], ["N", 0.6667, 0.8333, 0.5096], ["N", 0.5, 0.0, 0.5096], ["N", 0.6667, 0.3333, 0.5096], ["N", 0.8333, 0.6667, 0.5096], ["N", 0.8333, 0.1667, 0.5096], ["Ga", 0.0, 0.5, 0.4695], ["Ga", 0.1667, 0.8333, 0.4695], ["Ga", 0.0, 0.0, 0.4695], ["Ga", 0.1667, 0.3333, 0.4695], ["Ga", 0.3333, 0.6667, 0.4695], ["Ga", 0.3333, 0.1667, 0.4695], ["Ga", 0.5, 0.5, 0.4695], ["Ga", 0.6667, 0.8333, 0.4695], ["Ga", 0.5, 0.0, 0.4695], ["Ga", 0.6667, 0.3333, 0.4695], ["Ga", 0.8333, 0.6667, 0.4695], ["Ga", 0.8333, 0.1667, 0.4695], ["N", 0.1667, 0.6667, 0.4563], ["N", 0.3333, 1.0, 0.4563], ["N", 0.1667, 0.1667, 0.4563], ["N", 0.3333, 0.5, 0.4563], ["N", 0.5, 0.8333, 0.4563], ["N", 0.5, 0.3333, 0.4563], ["N", 0.6667, 0.6667, 0.4563], ["N", 0.8333, 1.0, 0.4563], ["N", 0.6667, 0.1667, 0.4563], ["N", 0.8333, 0.5, 0.4563], ["N", 0.0, 0.8333, 0.4563], ["N", 1.0, 0.3333, 0.4563], ["Ga", 0.1667, 0.6667, 0.4161], ["Ga", 0.3333, 1.0, 0.4161], ["Ga", 0.1667, 0.1667, 0.4161], ["Ga", 0.3333, 0.5, 0.4161], ["Ga", 0.5, 0.8333, 0.4161], ["Ga", 0.5, 0.3333, 0.4161], ["Ga", 0.6667, 0.6667, 0.4161], ["Ga", 0.8333, 1.0, 0.4161], ["Ga", 0.6667, 0.1667, 0.4161], ["Ga", 0.8333, 0.5, 0.4161], ["Ga", 0.0, 0.8333, 0.4161], ["Ga", 1.0, 0.3333, 0.4161], ["N", 0.0, 0.5, 0.403], ["N", 0.1667, 0.8333, 0.403], ["N", 0.0, 0.0, 0.403], ["N", 0.1667, 0.3333, 0.403], ["N", 0.3333, 0.6667, 0.403], ["N", 0.3333, 0.1667, 0.403], ["N", 0.5, 0.5, 0.403], ["N", 0.6667, 0.8333, 0.403], ["N", 0.5, 0.0, 0.403], ["N", 0.6667, 0.3333, 0.403], ["N", 0.8333, 0.6667, 0.403], ["N", 0.8333, 0.1667, 0.403], ["Ga", 0.0, 0.5, 0.3628], ["Ga", 0.1667, 0.8333, 0.3628], ["Ga", 0.0, 0.0, 0.3628], ["Ga", 0.1667, 0.3333, 0.3628], ["Ga", 0.3333, 0.6667, 0.3628], ["Ga", 0.3333, 0.1667, 0.3628], ["Ga", 0.5, 0.5, 0.3628], ["Ga", 0.6667, 0.8333, 0.3628], ["Ga", 0.5, 0.0, 0.3628], ["Ga", 0.6667, 0.3333, 0.3628], ["Ga", 0.8333, 0.6667, 0.3628], ["Ga", 0.8333, 0.1667, 0.3628], ["N", 0.1667, 0.6667, 0.3497], ["N", 0.3333, 1.0, 0.3497], ["N", 0.1667, 0.1667, 0.3497], ["N", 0.3333, 0.5, 0.3497], ["N", 0.5, 0.8333, 0.3497], ["N", 0.5, 0.3333, 0.3497], ["N", 0.6667, 0.6667, 0.3497], ["N", 0.8333, 1.0, 0.3497], ["N", 0.6667, 0.1667, 0.3497], ["N", 0.8333, 0.5, 0.3497], ["N", 0.0, 0.8333, 0.3497], ["N", 1.0, 0.3333, 0.3497], ["H", 0.3333, 1.0, 0.3287], ["H", 0.1667, 0.1667, 0.3287], ["H", 0.3333, 0.5, 0.3287], ["H", 0.5, 0.8333, 0.3287], ["H", 0.6667, 0.6667, 0.3287], ["H", 0.6667, 0.1667, 0.3287], ["H", 0.8333, 0.5, 0.3287], ["H", 0.0, 0.8333, 0.3287], ["H", 1.0, 0.3333, 0.3287], ["Ga", 0.0032, 0.5015, 0.0083], ["Ga", 0.1692, 0.8384, 0.9981], ["Ga", 0.0008, 0.9992, 0.9994], ["Ga", 0.1708, 0.3332, 0.0005], ["Ga", 0.3325, 0.6683, 0.9994], ["Ga", 0.3385, 0.1692, 0.9987], ["Ga", 0.4971, 0.503, 0.9978], ["Ga", 0.6687, 0.8351, 0.0066], ["Ga", 0.4999, 0.0023, 0.9983], ["Ga", 0.671, 0.331, 0.9993], ["Ga", 0.8383, 0.662, 0.9979], ["Ga", 0.8344, 0.1714, 0.0002], ["N", 0.1681, 0.6721, 0.0135], ["N", 0.3346, 0.0009, 0.013], ["N", 0.1687, 0.165, 0.0128], ["N", 0.3347, 0.5027, 0.0134], ["N", 0.5004, 0.8344, 0.0129], ["N", 0.5056, 0.3399, 0.0121], ["N", 0.6703, 0.6664, 0.0114], ["N", 0.8354, 0.0036, 0.0135], ["N", 0.6664, 0.165, 0.0137], ["N", 0.8338, 0.4979, 0.0143], ["N", 0.9991, 0.8317, 0.0125], ["N", 0.0041, 0.3343, 0.0143], ["Ga", 0.1689, 0.67, 0.0541], ["Ga", 0.3336, 0.0005, 0.0528], ["Ga", 0.1676, 0.166, 0.0529], ["Ga", 0.334, 0.5003, 0.0531], ["Ga", 0.4986, 0.8342, 0.0537], ["Ga", 0.5004, 0.3339, 0.0524], ["Ga", 0.6669, 0.6643, 0.0532], ["Ga", 0.8355, 0.0019, 0.054], ["Ga", 0.666, 0.1663, 0.0532], ["Ga", 0.8311, 0.4995, 0.0543], ["Ga", 0.0002, 0.833, 0.0526], ["Ga", 0.0007, 0.3317, 0.0545], ["N", 0.0, 0.5, 0.0665], ["N", 0.1667, 0.8333, 0.0665], ["N", 0.0, 0.0, 0.0665], ["N", 0.1667, 0.3333, 0.0665], ["N", 0.3333, 0.6667, 0.0665], ["N", 0.3333, 0.1667, 0.0665], ["N", 0.5, 0.5, 0.0665], ["N", 0.6667, 0.8333, 0.0665], ["N", 0.5, 0.0, 0.0665], ["N", 0.6667, 0.3333, 0.0665], ["N", 0.8333, 0.6667, 0.0665], ["N", 0.8333, 0.1667, 0.0665], ["Ga", 0.0, 0.5, 0.1067], ["Ga", 0.1667, 0.8333, 0.1067], ["Ga", 0.0, 0.0, 0.1067], ["Ga", 0.1667, 0.3333, 0.1067], ["Ga", 0.3333, 0.6667, 0.1067], ["Ga", 0.3333, 0.1667, 0.1067], ["Ga", 0.5, 0.5, 0.1067], ["Ga", 0.6667, 0.8333, 0.1067], ["Ga", 0.5, 0.0, 0.1067], ["Ga", 0.6667, 0.3333, 0.1067], ["Ga", 0.8333, 0.6667, 0.1067], ["Ga", 0.8333, 0.1667, 0.1067], ["N", 0.1667, 0.6667, 0.1198], ["N", 0.3333, 1.0, 0.1198], ["N", 0.1667, 0.1667, 0.1198], ["N", 0.3333, 0.5, 0.1198], ["N", 0.5, 0.8333, 0.1198], ["N", 0.5, 0.3333, 0.1198], ["N", 0.6667, 0.6667, 0.1198], ["N", 0.8333, 1.0, 0.1198], ["N", 0.6667, 0.1667, 0.1198], ["N", 0.8333, 0.5, 0.1198], ["N", 0.0, 0.8333, 0.1198], ["N", 1.0, 0.3333, 0.1198], ["Ga", 0.1667, 0.6667, 0.16], ["Ga", 0.3333, 1.0, 0.16], ["Ga", 0.1667, 0.1667, 0.16], ["Ga", 0.3333, 0.5, 0.16], ["Ga", 0.5, 0.8333, 0.16], ["Ga", 0.5, 0.3333, 0.16], ["Ga", 0.6667, 0.6667, 0.16], ["Ga", 0.8333, 1.0, 0.16], ["Ga", 0.6667, 0.1667, 0.16], ["Ga", 0.8333, 0.5, 0.16], ["Ga", 0.0, 0.8333, 0.16], ["Ga", 1.0, 0.3333, 0.16], ["N", 0.0, 0.5, 0.1731], ["N", 0.1667, 0.8333, 0.1731], ["N", 0.0, 0.0, 0.1731], ["N", 0.1667, 0.3333, 0.1731], ["N", 0.3333, 0.6667, 0.1731], ["N", 0.3333, 0.1667, 0.1731], ["N", 0.5, 0.5, 0.1731], ["N", 0.6667, 0.8333, 0.1731], ["N", 0.5, 0.0, 0.1731], ["N", 0.6667, 0.3333, 0.1731], ["N", 0.8333, 0.6667, 0.1731], ["N", 0.8333, 0.1667, 0.1731], ["Ga", 0.0, 0.5, 0.2133], ["Ga", 0.1667, 0.8333, 0.2133], ["Ga", 0.0, 0.0, 0.2133], ["Ga", 0.1667, 0.3333, 0.2133], ["Ga", 0.3333, 0.6667, 0.2133], ["Ga", 0.3333, 0.1667, 0.2133], ["Ga", 0.5, 0.5, 0.2133], ["Ga", 0.6667, 0.8333, 0.2133], ["Ga", 0.5, 0.0, 0.2133], ["Ga", 0.6667, 0.3333, 0.2133], ["Ga", 0.8333, 0.6667, 0.2133], ["Ga", 0.8333, 0.1667, 0.2133], ["N", 0.1667, 0.6667, 0.2265], ["N", 0.3333, 1.0, 0.2265], ["N", 0.1667, 0.1667, 0.2265], ["N", 0.3333, 0.5, 0.2265], ["N", 0.5, 0.8333, 0.2265], ["N", 0.5, 0.3333, 0.2265], ["N", 0.6667, 0.6667, 0.2265], ["N", 0.8333, 1.0, 0.2265], ["N", 0.6667, 0.1667, 0.2265], ["N", 0.8333, 0.5, 0.2265], ["N", 0.0, 0.8333, 0.2265], ["N", 1.0, 0.3333, 0.2265], ["H", 0.3333, 1.0, 0.2474], ["H", 0.1667, 0.1667, 0.2474], ["H", 0.3333, 0.5, 0.2474], ["H", 0.5, 0.8333, 0.2474], ["H", 0.6667, 0.6667, 0.2474], ["H", 0.6667, 0.1667, 0.2474], ["H", 0.8333, 0.5, 0.2474], ["H", 0.0, 0.8333, 0.2474], ["H", 1.0, 0.3333, 0.2474], ["O", 0.0171, 0.6568, 0.7551], ["Ho", 0.8628, 0.0289, 0.8742], ["Ho", 0.2871, 0.5075, 0.9386], ["O", 0.2469, 0.019, 0.7513], ["Ho", 0.9927, 0.8279, 0.9373], ["O", 0.8571, 0.6343, 0.9615], ["O", 0.3708, 0.1855, 0.9618], ["Ho", 0.8596, 0.4285, 0.7615], ["O", 0.6548, 0.8853, 0.6123], ["O", 0.3875, 0.9497, 0.6722], ["O", 0.0467, 0.5048, 0.8422], ["O", 0.0565, 0.6784, 0.6562], ["Ca", 0.0711, 0.6614, 0.8063], ["Ho", 0.1545, 0.1418, 0.6387], ["Ho", 0.5753, 0.2244, 0.8762], ["O", 0.9714, 0.4287, 0.671], ["O", 0.8077, 0.6129, 0.6846], ["Ho", 0.5626, 0.5575, 0.7603], ["O", 0.4391, 0.1293, 0.798], ["O", 0.995, 0.4657, 0.6127], ["O", 0.1229, 0.3427, 0.7199], ["O", 0.077, 0.4444, 0.9188], ["Ho", 0.2609, 0.0299, 0.6952], ["Ho", 0.6741, 0.1255, 0.9337], ["O", 0.0632, 0.1771, 0.895], ["O", 0.5117, 0.9456, 0.7512], ["O", 0.2329, 0.6709, 0.7128], ["Ho", 0.1467, 0.3117, 0.7636], ["O", 0.4379, 0.9778, 0.6132], ["O", 0.3046, 0.667, 0.6179], ["O", 0.3006, 0.2159, 0.6743], ["Ho", 0.3912, 0.4433, 0.8293], ["O", 0.8524, 0.8438, 0.8556], ["O", 0.1503, 0.9737, 0.9069], ["O", 0.4781, 0.3252, 0.8477], ["Ho", 0.8423, 0.4729, 0.641], ["O", 0.4817, 0.5084, 0.9596], ["O", 0.5024, 0.0443, 0.9026], ["O", 0.7934, 0.04, 0.9146], ["Ho", 0.7211, 0.7516, 0.7038], ["Ca", 0.2931, 0.7436, 0.7567], ["O", 0.9554, 0.6696, 0.9062], ["O", 0.6883, 0.9107, 0.8045], ["O", 0.3561, 0.5339, 0.7566], ["O", 0.0081, 0.2016, 0.6585], ["O", 0.1568, 0.9529, 0.6507], ["Ho", 0.7708, 0.0091, 0.7617], ["Ho", 0.337, 0.0164, 0.9321], ["O", 0.8375, 0.3955, 0.718], ["Ho", 0.8097, 0.0282, 0.6408], ["O", 0.6918, 0.1044, 0.6655], ["Ho", 0.083, 0.3928, 0.8741], ["Ho", 0.2518, 0.1877, 0.8783], ["Ho", 0.5404, 0.3655, 0.9412], ["O", 0.1698, 0.8558, 0.9608], ["O", 0.8512, 0.1943, 0.9636], ["Ho", 0.3325, 0.5436, 0.7082], ["Ho", 0.5585, 0.9673, 0.702], ["O", 0.5009, 0.0057, 0.9613], ["Ho", 0.0133, 0.8669, 0.7516], ["Ca", 0.5099, 0.7122, 0.6417], ["O", 0.3661, 0.205, 0.617], ["Ho", 0.5399, 0.1454, 0.6435], ["O", 0.755, 0.7741, 0.7522], ["Ho", 0.8825, 0.3109, 0.8188], ["Ho", 0.1368, 0.4488, 0.6416], ["O", 0.3093, 0.6637, 0.9631], ["Ho", 0.9256, 0.2503, 0.6969], ["Ho", 0.6442, 0.3958, 0.7047], ["O", 0.653, 0.1942, 0.8364], ["O", 0.9679, 0.986, 0.6152], ["Ho", 0.9366, 0.7929, 0.6514], ["O", 0.5966, 0.5649, 0.8074], ["O", 0.6915, 0.296, 0.6132], ["O", 0.4997, 0.1587, 0.71], ["O", 0.1693, 0.3291, 0.9632], ["O", 0.1894, 0.3273, 0.6136], ["O", 0.524, 0.5501, 0.6149], ["Ho", 0.4444, 0.3927, 0.6462], ["O", 0.7752, 0.0422, 0.7177], ["O", 0.4244, 0.2442, 0.9067], ["Ho", 0.7894, 0.7875, 0.8133], ["O", 0.8506, 0.6504, 0.616], ["O", 0.7303, 0.3301, 0.9083], ["O", 0.1952, 0.032, 0.8471], ["O", 0.6131, 0.3593, 0.6609], ["Ho", 0.9951, 0.1644, 0.9379], ["Ho", 0.5316, 0.99, 0.8063], ["O", 0.9762, 0.9895, 0.9622], ["O", 0.9281, 0.2104, 0.8514], ["O", 0.6949, 0.3339, 0.9621], ["O", 0.2694, 0.2835, 0.8002], ["O", 0.2862, 0.4149, 0.8685], ["O", 0.3115, 0.8225, 0.8016], ["O", 0.5308, 0.7605, 0.6941], ["O", 0.0191, 0.3878, 0.7813], ["O", 0.3389, 0.506, 0.6635], ["O", 0.8285, 0.473, 0.8055], ["Ca", 0.0442, 0.8275, 0.8691], ["O", 0.5526, 0.531, 0.7152], ["Ho", 0.2149, 0.0562, 0.803], ["Ho", 0.482, 0.1306, 0.7537], ["Ho", 0.2569, 0.8264, 0.6394], ["O", 0.7197, 0.1816, 0.7798], ["O", 0.7862, 0.8568, 0.6643], ["O", 0.0052, 0.8395, 0.8003], ["Ho", 0.9057, 0.4934, 0.9302], ["Ho", 0.0201, 0.6212, 0.7015], ["Ho", 0.6046, 0.342, 0.8094], ["O", 0.6136, 0.3791, 0.7599], ["O", 0.9953, 0.0723, 0.7667], ["O", 0.0392, 0.8544, 0.7069]]}, "structure_after_r2scan": {"lattice_angstrom": [[9.567, 5.524, 0.0], [-9.567, 5.524, 0.0], [0.0, 0.0, 48.701]], "sites_fractional": [["Ga", 0.9957, 0.4948, 0.5767], ["Ga", 0.1658, 0.8352, 0.5686], ["Ga", 0.9951, 0.9977, 0.5778], ["Ga", 0.1691, 0.3309, 0.577], ["Ga", 0.3294, 0.6637, 0.5799], ["Ga", 0.339, 0.1742, 0.5789], ["Ga", 0.5043, 0.5065, 0.5785], ["Ga", 0.6628, 0.8359, 0.5776], ["Ga", 0.4924, 0.9917, 0.578], ["Ga", 0.6676, 0.3268, 0.578], ["Ga", 0.8316, 0.6615, 0.5799], ["Ga", 0.8311, 0.1664, 0.5691], ["N", 0.1643, 0.665, 0.5637], ["N", 0.3328, 0.005, 0.5628], ["N", 0.1663, 0.1621, 0.564], ["N", 0.3334, 0.5012, 0.5641], ["N", 0.4919, 0.8276, 0.5635], ["N", 0.505, 0.3376, 0.5643], ["N", 0.6722, 0.6726, 0.5643], ["N", 0.8323, 0.9992, 0.5625], ["N", 0.6593, 0.1577, 0.5625], ["N", 0.8307, 0.4966, 0.5636], ["N", 0.9953, 0.8309, 0.5638], ["N", 0.0019, 0.3314, 0.5622], ["Ga", 0.1673, 0.6645, 0.5228], ["Ga", 0.3356, 0.0035, 0.5226], ["Ga", 0.1672, 0.166, 0.5239], ["Ga", 0.3343, 0.5009, 0.524], ["Ga", 0.4985, 0.8321, 0.5238], ["Ga", 0.5009, 0.3348, 0.5241], ["Ga", 0.6674, 0.6672, 0.5242], ["Ga", 0.8329, 0.998, 0.5224], ["Ga", 0.6638, 0.1657, 0.5224], ["Ga", 0.8323, 0.4998, 0.5238], ["Ga", 0.9965, 0.8325, 0.5229], ["Ga", 0.0023, 0.3345, 0.5222], ["N", 0.0, 0.5, 0.5096], ["N", 0.1667, 0.8333, 0.5096], ["N", 0.0, 0.0, 0.5096], ["N", 0.1667, 0.3333, 0.5096], ["N", 0.3333, 0.6667, 0.5096], ["N", 0.3333, 0.1667, 0.5096], ["N", 0.5, 0.5, 0.5096], ["N", 0.6667, 0.8333, 0.5096], ["N", 0.5, 0.0, 0.5096], ["N", 0.6667, 0.3333, 0.5096], ["N", 0.8333, 0.6667, 0.5096], ["N", 0.8333, 0.1667, 0.5096], ["Ga", 0.0, 0.5, 0.4695], ["Ga", 0.1667, 0.8333, 0.4695], ["Ga", 0.0, 0.0, 0.4695], ["Ga", 0.1667, 0.3333, 0.4695], ["Ga", 0.3333, 0.6667, 0.4695], ["Ga", 0.3333, 0.1667, 0.4695], ["Ga", 0.5, 0.5, 0.4695], ["Ga", 0.6667, 0.8333, 0.4695], ["Ga", 0.5, 0.0, 0.4695], ["Ga", 0.6667, 0.3333, 0.4695], ["Ga", 0.8333, 0.6667, 0.4695], ["Ga", 0.8333, 0.1667, 0.4695], ["N", 0.1667, 0.6667, 0.4563], ["N", 0.3333, 1.0, 0.4563], ["N", 0.1667, 0.1667, 0.4563], ["N", 0.3333, 0.5, 0.4563], ["N", 0.5, 0.8333, 0.4563], ["N", 0.5, 0.3333, 0.4563], ["N", 0.6667, 0.6667, 0.4563], ["N", 0.8333, 1.0, 0.4563], ["N", 0.6667, 0.1667, 0.4563], ["N", 0.8333, 0.5, 0.4563], ["N", 0.0, 0.8333, 0.4563], ["N", 1.0, 0.3333, 0.4563], ["Ga", 0.1667, 0.6667, 0.4161], ["Ga", 0.3333, 1.0, 0.4161], ["Ga", 0.1667, 0.1667, 0.4161], ["Ga", 0.3333, 0.5, 0.4161], ["Ga", 0.5, 0.8333, 0.4161], ["Ga", 0.5, 0.3333, 0.4161], ["Ga", 0.6667, 0.6667, 0.4161], ["Ga", 0.8333, 1.0, 0.4161], ["Ga", 0.6667, 0.1667, 0.4161], ["Ga", 0.8333, 0.5, 0.4161], ["Ga", 0.0, 0.8333, 0.4161], ["Ga", 1.0, 0.3333, 0.4161], ["N", 0.0, 0.5, 0.403], ["N", 0.1667, 0.8333, 0.403], ["N", 0.0, 0.0, 0.403], ["N", 0.1667, 0.3333, 0.403], ["N", 0.3333, 0.6667, 0.403], ["N", 0.3333, 0.1667, 0.403], ["N", 0.5, 0.5, 0.403], ["N", 0.6667, 0.8333, 0.403], ["N", 0.5, 0.0, 0.403], ["N", 0.6667, 0.3333, 0.403], ["N", 0.8333, 0.6667, 0.403], ["N", 0.8333, 0.1667, 0.403], ["Ga", 0.0, 0.5, 0.3628], ["Ga", 0.1667, 0.8333, 0.3628], ["Ga", 0.0, 0.0, 0.3628], ["Ga", 0.1667, 0.3333, 0.3628], ["Ga", 0.3333, 0.6667, 0.3628], ["Ga", 0.3333, 0.1667, 0.3628], ["Ga", 0.5, 0.5, 0.3628], ["Ga", 0.6667, 0.8333, 0.3628], ["Ga", 0.5, 0.0, 0.3628], ["Ga", 0.6667, 0.3333, 0.3628], ["Ga", 0.8333, 0.6667, 0.3628], ["Ga", 0.8333, 0.1667, 0.3628], ["N", 0.1667, 0.6667, 0.3497], ["N", 0.3333, 1.0, 0.3497], ["N", 0.1667, 0.1667, 0.3497], ["N", 0.3333, 0.5, 0.3497], ["N", 0.5, 0.8333, 0.3497], ["N", 0.5, 0.3333, 0.3497], ["N", 0.6667, 0.6667, 0.3497], ["N", 0.8333, 1.0, 0.3497], ["N", 0.6667, 0.1667, 0.3497], ["N", 0.8333, 0.5, 0.3497], ["N", 0.0, 0.8333, 0.3497], ["N", 1.0, 0.3333, 0.3497], ["H", 0.3333, 1.0, 0.3287], ["H", 0.1667, 0.1667, 0.3287], ["H", 0.3333, 0.5, 0.3287], ["H", 0.5, 0.8333, 0.3287], ["H", 0.6667, 0.6667, 0.3287], ["H", 0.6667, 0.1667, 0.3287], ["H", 0.8333, 0.5, 0.3287], ["H", 0.0, 0.8333, 0.3287], ["H", 1.0, 0.3333, 0.3287], ["Ga", 0.0031, 0.5023, 0.0074], ["Ga", 0.1704, 0.8398, 0.9973], ["Ga", 0.0001, 0.999, 0.9985], ["Ga", 0.1696, 0.3327, 0.9999], ["Ga", 0.3313, 0.6673, 0.999], ["Ga", 0.339, 0.1692, 0.9981], ["Ga", 0.4961, 0.5024, 0.997], ["Ga", 0.6688, 0.8351, 0.0059], ["Ga", 0.5006, 0.0033, 0.9969], ["Ga", 0.6709, 0.3323, 0.9988], ["Ga", 0.8405, 0.6629, 0.9975], ["Ga", 0.8329, 0.1711, 0.9994], ["N", 0.1681, 0.6731, 0.0132], ["N", 0.3361, 0.0019, 0.0124], ["N", 0.1686, 0.1648, 0.0122], ["N", 0.334, 0.502, 0.0131], ["N", 0.5001, 0.8346, 0.0122], ["N", 0.5049, 0.3398, 0.0118], ["N", 0.6704, 0.6662, 0.0109], ["N", 0.8355, 0.0039, 0.0131], ["N", 0.6659, 0.1656, 0.0131], ["N", 0.8339, 0.4984, 0.0141], ["N", 0.0005, 0.8332, 0.0122], ["N", 0.0031, 0.3342, 0.0137], ["Ga", 0.1686, 0.6701, 0.0537], ["Ga", 0.3338, 0.0007, 0.0523], ["Ga", 0.1676, 0.1659, 0.0525], ["Ga", 0.3338, 0.5001, 0.0528], ["Ga", 0.4985, 0.8344, 0.0531], ["Ga", 0.5003, 0.334, 0.0521], ["Ga", 0.6669, 0.6642, 0.0528], ["Ga", 0.8356, 0.0021, 0.0536], ["Ga", 0.6657, 0.1662, 0.0527], ["Ga", 0.8312, 0.4994, 0.054], ["Ga", 0.0006, 0.8334, 0.0522], ["Ga", 0.0006, 0.3318, 0.054], ["N", 0.0, 0.5, 0.0665], ["N", 0.1667, 0.8333, 0.0665], ["N", 0.0, 0.0, 0.0665], ["N", 0.1667, 0.3333, 0.0665], ["N", 0.3333, 0.6667, 0.0665], ["N", 0.3333, 0.1667, 0.0665], ["N", 0.5, 0.5, 0.0665], ["N", 0.6667, 0.8333, 0.0665], ["N", 0.5, 0.0, 0.0665], ["N", 0.6667, 0.3333, 0.0665], ["N", 0.8333, 0.6667, 0.0665], ["N", 0.8333, 0.1667, 0.0665], ["Ga", 0.0, 0.5, 0.1067], ["Ga", 0.1667, 0.8333, 0.1067], ["Ga", 0.0, 0.0, 0.1067], ["Ga", 0.1667, 0.3333, 0.1067], ["Ga", 0.3333, 0.6667, 0.1067], ["Ga", 0.3333, 0.1667, 0.1067], ["Ga", 0.5, 0.5, 0.1067], ["Ga", 0.6667, 0.8333, 0.1067], ["Ga", 0.5, 0.0, 0.1067], ["Ga", 0.6667, 0.3333, 0.1067], ["Ga", 0.8333, 0.6667, 0.1067], ["Ga", 0.8333, 0.1667, 0.1067], ["N", 0.1667, 0.6667, 0.1198], ["N", 0.3333, 1.0, 0.1198], ["N", 0.1667, 0.1667, 0.1198], ["N", 0.3333, 0.5, 0.1198], ["N", 0.5, 0.8333, 0.1198], ["N", 0.5, 0.3333, 0.1198], ["N", 0.6667, 0.6667, 0.1198], ["N", 0.8333, 1.0, 0.1198], ["N", 0.6667, 0.1667, 0.1198], ["N", 0.8333, 0.5, 0.1198], ["N", 0.0, 0.8333, 0.1198], ["N", 1.0, 0.3333, 0.1198], ["Ga", 0.1667, 0.6667, 0.16], ["Ga", 0.3333, 1.0, 0.16], ["Ga", 0.1667, 0.1667, 0.16], ["Ga", 0.3333, 0.5, 0.16], ["Ga", 0.5, 0.8333, 0.16], ["Ga", 0.5, 0.3333, 0.16], ["Ga", 0.6667, 0.6667, 0.16], ["Ga", 0.8333, 1.0, 0.16], ["Ga", 0.6667, 0.1667, 0.16], ["Ga", 0.8333, 0.5, 0.16], ["Ga", 0.0, 0.8333, 0.16], ["Ga", 1.0, 0.3333, 0.16], ["N", 0.0, 0.5, 0.1731], ["N", 0.1667, 0.8333, 0.1731], ["N", 0.0, 0.0, 0.1731], ["N", 0.1667, 0.3333, 0.1731], ["N", 0.3333, 0.6667, 0.1731], ["N", 0.3333, 0.1667, 0.1731], ["N", 0.5, 0.5, 0.1731], ["N", 0.6667, 0.8333, 0.1731], ["N", 0.5, 0.0, 0.1731], ["N", 0.6667, 0.3333, 0.1731], ["N", 0.8333, 0.6667, 0.1731], ["N", 0.8333, 0.1667, 0.1731], ["Ga", 0.0, 0.5, 0.2133], ["Ga", 0.1667, 0.8333, 0.2133], ["Ga", 0.0, 0.0, 0.2133], ["Ga", 0.1667, 0.3333, 0.2133], ["Ga", 0.3333, 0.6667, 0.2133], ["Ga", 0.3333, 0.1667, 0.2133], ["Ga", 0.5, 0.5, 0.2133], ["Ga", 0.6667, 0.8333, 0.2133], ["Ga", 0.5, 0.0, 0.2133], ["Ga", 0.6667, 0.3333, 0.2133], ["Ga", 0.8333, 0.6667, 0.2133], ["Ga", 0.8333, 0.1667, 0.2133], ["N", 0.1667, 0.6667, 0.2265], ["N", 0.3333, 1.0, 0.2265], ["N", 0.1667, 0.1667, 0.2265], ["N", 0.3333, 0.5, 0.2265], ["N", 0.5, 0.8333, 0.2265], ["N", 0.5, 0.3333, 0.2265], ["N", 0.6667, 0.6667, 0.2265], ["N", 0.8333, 1.0, 0.2265], ["N", 0.6667, 0.1667, 0.2265], ["N", 0.8333, 0.5, 0.2265], ["N", 0.0, 0.8333, 0.2265], ["N", 1.0, 0.3333, 0.2265], ["H", 0.3333, 1.0, 0.2474], ["H", 0.1667, 0.1667, 0.2474], ["H", 0.3333, 0.5, 0.2474], ["H", 0.5, 0.8333, 0.2474], ["H", 0.6667, 0.6667, 0.2474], ["H", 0.6667, 0.1667, 0.2474], ["H", 0.8333, 0.5, 0.2474], ["H", 0.0, 0.8333, 0.2474], ["H", 1.0, 0.3333, 0.2474], ["O", 0.0209, 0.6436, 0.7513], ["Ho", 0.8811, 0.0315, 0.873], ["Ho", 0.2785, 0.5018, 0.9381], ["O", 0.2272, 0.0153, 0.7456], ["Ho", 0.9992, 0.8305, 0.9366], ["O", 0.869, 0.6386, 0.9613], ["O", 0.372, 0.1866, 0.9611], ["Ho", 0.8556, 0.4146, 0.7614], ["O", 0.6548, 0.8826, 0.6129], ["O", 0.3899, 0.9406, 0.6724], ["O", 0.0342, 0.5, 0.8434], ["O", 0.0608, 0.6669, 0.656], ["Ca", 0.0731, 0.6378, 0.8053], ["Ho", 0.1519, 0.137, 0.6389], ["Ho", 0.5744, 0.2301, 0.8754], ["O", 0.9642, 0.4142, 0.6701], ["O", 0.8054, 0.5948, 0.6838], ["Ho", 0.562, 0.5464, 0.7599], ["O", 0.4189, 0.1056, 0.7968], ["O", 0.9932, 0.4614, 0.6127], ["O", 0.1172, 0.3411, 0.7218], ["O", 0.07, 0.4429, 0.9187], ["Ho", 0.2568, 0.0177, 0.694], ["Ho", 0.6739, 0.1264, 0.9314], ["O", 0.0691, 0.1851, 0.8954], ["O", 0.4909, 0.947, 0.7531], ["O", 0.2311, 0.6532, 0.7098], ["Ho", 0.1575, 0.337, 0.7653], ["O", 0.4369, 0.9769, 0.6136], ["O", 0.3044, 0.6619, 0.618], ["O", 0.3, 0.2062, 0.6739], ["Ho", 0.3991, 0.4522, 0.8293], ["O", 0.8454, 0.8382, 0.853], ["O", 0.1513, 0.9719, 0.9052], ["O", 0.4669, 0.3199, 0.8475], ["Ho", 0.8397, 0.4665, 0.641], ["O", 0.477, 0.5043, 0.9589], ["O", 0.5012, 0.0488, 0.9013], ["O", 0.7956, 0.0457, 0.912], ["Ho", 0.7177, 0.734, 0.7042], ["Ca", 0.2836, 0.7111, 0.7546], ["O", 0.951, 0.6713, 0.9056], ["O", 0.6834, 0.8962, 0.7992], ["O", 0.3626, 0.5391, 0.7544], ["O", 0.0048, 0.1861, 0.6604], ["O", 0.158, 0.9459, 0.65], ["Ho", 0.8035, 0.0323, 0.7645], ["Ho", 0.3385, 0.023, 0.9305], ["O", 0.8352, 0.3849, 0.7175], ["Ho", 0.8104, 0.0131, 0.6426], ["O", 0.6919, 0.0892, 0.667], ["Ho", 0.0773, 0.3902, 0.874], ["Ho", 0.2528, 0.197, 0.8768], ["Ho", 0.5375, 0.364, 0.9404], ["O", 0.1756, 0.8633, 0.96], ["O", 0.8437, 0.1881, 0.9626], ["Ho", 0.3372, 0.5351, 0.7069], ["Ho", 0.5615, 0.9639, 0.7042], ["O", 0.5031, 0.0087, 0.9597], ["Ho", 0.0101, 0.8323, 0.7493], ["Ca", 0.5114, 0.704, 0.6418], ["O", 0.3584, 0.2039, 0.6164], ["Ho", 0.5463, 0.135, 0.6455], ["O", 0.7678, 0.7515, 0.7507], ["Ho", 0.8734, 0.31, 0.8195], ["Ho", 0.1371, 0.4498, 0.6417], ["O", 0.3008, 0.6552, 0.9628], ["Ho", 0.9247, 0.2422, 0.6974], ["Ho", 0.6436, 0.3837, 0.7045], ["O", 0.655, 0.2125, 0.8358], ["O", 0.9671, 0.9864, 0.6152], ["Ho", 0.942, 0.7819, 0.6546], ["O", 0.5981, 0.5627, 0.8064], ["O", 0.6888, 0.2886, 0.6136], ["O", 0.4986, 0.147, 0.7089], ["O", 0.1628, 0.3257, 0.9625], ["O", 0.174, 0.319, 0.614], ["O", 0.5215, 0.5402, 0.6151], ["Ho", 0.4446, 0.3807, 0.6463], ["O", 0.7759, 0.0434, 0.7207], ["O", 0.4211, 0.2439, 0.906], ["Ho", 0.7884, 0.7792, 0.8107], ["O", 0.8562, 0.6491, 0.6168], ["O", 0.7241, 0.333, 0.9082], ["O", 0.1557, 0.0467, 0.8449], ["O", 0.6116, 0.3472, 0.6609], ["Ho", 0.9896, 0.1615, 0.9373], ["Ho", 0.5084, 0.9554, 0.7987], ["O", 0.973, 0.9871, 0.9611], ["O", 0.9243, 0.2083, 0.8514], ["O", 0.6945, 0.3398, 0.9616], ["O", 0.2959, 0.3078, 0.7975], ["O", 0.2796, 0.4139, 0.867], ["O", 0.3113, 0.7761, 0.7996], ["O", 0.5326, 0.7542, 0.697], ["O", 0.0394, 0.4231, 0.7833], ["O", 0.3407, 0.4971, 0.6628], ["O", 0.8147, 0.4641, 0.8031], ["Ca", 0.0367, 0.8264, 0.8674], ["O", 0.5514, 0.5185, 0.7146], ["Ho", 0.1844, 0.0686, 0.8008], ["Ho", 0.4484, 0.1231, 0.7519], ["Ho", 0.2596, 0.8223, 0.6398], ["O", 0.7591, 0.1913, 0.7795], ["O", 0.7802, 0.8368, 0.6645], ["O", 0.0066, 0.8383, 0.7969], ["Ho", 0.9015, 0.4954, 0.9293], ["Ho", 0.0175, 0.6015, 0.7006], ["Ho", 0.588, 0.3266, 0.8083], ["O", 0.5998, 0.3617, 0.7589], ["O", 0.0201, 0.105, 0.7756], ["O", 0.0335, 0.8335, 0.7035]]}, "definitions": "The barrier for holes is the channel's valence edge less the insulator's, and that for electrons is the insulator's conduction edge less the channel's. By our own rule, the glass's valence edge passes over one filled level for every 20 anions, which in oxides usually puts it 0.2 to 0.7 eV under the highest, and with nitrogen can put it further. Its conduction edge passes over up to as many empty levels that are spread over fewer than ten atoms.", "run_times": ["r²SCAN and HSE06 on the channel's crystal in our DFT code (4 atoms): 11 s on 16 vCPUs (Intel Xeon).", "melt, quench and vibrations of the glass with PET-MAD, 6 runs (98 atoms): 780 to 1,859 s each on 4 vCPUs (AMD EPYC, Intel Xeon).", "r²SCAN relaxation of the glass in our DFT code, 6 runs (98 atoms): 123 to 684 s each on 16 vCPUs (AMD EPYC).", "levels of the glass in our DFT code, once with HSE06 and twice with dielectric-dependent PBE0, 6 runs (98 atoms): 219 to 588 s each on 16 vCPUs (AMD EPYC, Intel Xeon).", "melt and quench of the insulator on the channel with PET-MAD, 10 runs (280 atoms): 613 to 1,698 s each on 16 vCPUs (AMD EPYC, Intel Xeon).", "r²SCAN relaxation of the stack in our DFT code, 10 runs (370 atoms): 505 to 1,003 s each on 16 vCPUs (AMD EPYC, Intel Xeon)."]}